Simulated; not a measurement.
{"formula": "ZnBeS2", "space_group": "P-4m2", "property": "second-order optical susceptibility", "method": {"name": "r²SCAN perturbation theory to third order, for the electrons at low frequency with the ions held", "program": "The DFT code, with our own scripts for the figures over directions", "known_error": "In our tests on 17 crystals with gaps over 1.5 eV in r²SCAN, a main entry was typically 15% from the one measured with infrared light and at worst 3 times it, in NaNO₂, and small entries were far rougher."}, "notes": ["The response has local fields but no excitons, and keeps r²SCAN's own gap, which is about 3.6 eV on its k-mesh, though a mesh can miss the band edges.", "d is half of χ⁽²⁾, in Voigt's notation with x, y and z along a, b and c. Symmetry, and Kleinman's at low frequency, gives the entries that aren't listed, and all change sign in the inverted crystal.", "A powder's d is Kurtz and Perry's root mean square over orientations, which ignores phase matching. The largest d is a size, without its sign.", "Miller's ratio is the powder's d over the cube of the mean linear susceptibility.", "A direction in square brackets is a lattice vector's.", "The remaining notes are on the crystal's structure and ground state.", "The gap in r²SCAN is typically 20 to 30% too narrow, by our tests."], "values": {"powder_d_pm_per_V": 4.22, "largest_d_with_pump_and_harmonic_polarised_alike_pm_per_V": 5.77, "light_polarised_for_that_d": "along [201]", "d_pm_per_V": {"d31": -5.0}, "refractive_indices_for_light_polarised": {"across c": 2.274, "along c": 2.299}, "miller_ratio_pm_per_V": 0.057}, "structure": {"cell": {"a": 3.608, "c": 5.189}, "sites": [["Zn", "1a", 0, 0, 0], ["Be", "1c", 0.5, 0.5, 0.5], ["S", "2g", 0, 0.5, 0.2772]], "relaxed_in": "r²SCAN", "starting_structure": "a calculated one from the Open Quantum Materials Database"}, "ground_state": {"method": "r²SCAN", "program": "dft", "energy_above_hull_meV_per_atom": 32, "magnetic_order": "none"}, "run_times": {"this_property": ["r²SCAN DFPT Raman tensors and χ⁽²⁾ with their ground state (4 atoms, 75 k-points, 700-point k-mesh for the density and further k-points of its own for the field's response): 20 s on 16 vCPUs (Intel Xeon)."]}}